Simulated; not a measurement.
{"formula": "Sr2ZnSb2", "space_group": "Cmc2_1", "property": "dielectric response", "method": {"name": "r²SCAN perturbation theory for the field, and r²SCAN+rVV10 finite displacements for the vibrations, at 0 K", "program": "dft", "known_error": "In our tests against measurements, in r²SCAN, electronic permittivities of main-group and closed-shell compounds were typically 4% too high (65 crystals), and static ones under 20 were 4% off (85, mostly measured at room temperature)."}, "notes": ["In our tests on crystals that have gaps under 1.5 eV and no Pb or Bi, the electronic permittivity was up to 40% off.", "The indices and the reflectance, at normal incidence, hold well below the gap and above the vibrations, and the polarisability is by Clausius and Mossotti's relation. A single permittivity is a mean over directions, and the single index and the reflectance follow from the mean electronic permittivity. The principal indices are listed lowest first, and the birefringence is their spread.", "Tensors have x along a and y in the plane of a and b, and a Born tensor is that of the atom at its site's listed position, with a row for each direction of the field. An element's sites are numbered in the structure's order.", "The listed frequencies are harmonic, at Γ and transverse, with each degenerate set given once. Stability away from Γ wasn't calculated.", "The static permittivity is for a cell that keeps its shape, so it leaves out any part from a piezoelectric strain.", "The values leave out spin–orbit coupling.", "The remaining notes are on the crystal's structure and ground state.", "Without spin–orbit coupling, a narrow gap in r²SCAN+rVV10 of a compound of Sb, Te, Hg or Tl can be too wide as well as too narrow.", "With spin–orbit coupling a gap in r²SCAN+rVV10 is usually too narrow, so it needn't be nearer the real one than the gap without."], "caution": "Some of these results are doubtful; see the notes after them.", "structure": {"cell": {"a": 4.641, "b": 17.442, "c": 7.847}, "sites": [["Sr", "4a", 0, 0.0257, 0], ["Sr", "4a", 0, 0.2072, 0.3169], ["Zn", "4a", 0, 0.4117, 0.1493], ["Sb", "4a", 0, 0.1641, 0.7284], ["Sb", "4a", 0, 0.4339, 0.7873]], "relaxed_in": "r²SCAN+rVV10", "starting_structure": "a calculated one from the Open Quantum Materials Database"}, "values": {"static_permittivity": 16.4, "electronic_permittivity": 10.3, "ionic_permittivity": 6.18, "refractive_index": 3.2, "principal_refractive_indices": [3.149, 3.199, 3.26], "birefringence": 0.111, "reflectance_below_the_gap": 0.275, "electronic_polarisability_Å3_per_formula_unit": 28.6, "static_permittivity_tensor": [[15.8, 0, 0], [0, 16.5, 0], [0, 0, 17.0]], "electronic_permittivity_tensor": [[10.6, 0, 0], [0, 9.91, 0], [0, 0, 10.2]], "born_charges_e": [{"site": "Sr1", "mean": 1.93, "tensor": [[2.21, 0, 0], [0, 1.22, -0.2], [0, -0.07, 2.35]]}, {"site": "Sr2", "mean": 2.5, "tensor": [[2.25, 0, 0], [0, 3.37, -0.56], [0, -0.65, 1.88]]}, {"site": "Zn", "mean": 1.79, "tensor": [[2.18, 0, 0], [0, 1.43, -0.11], [0, 0.33, 1.76]]}, {"site": "Sb1", "mean": -3.11, "tensor": [[-3.52, 0, 0], [0, -3.14, -0.23], [0, 0.04, -2.68]]}, {"site": "Sb2", "mean": -3.11, "tensor": [[-3.13, 0, 0], [0, -2.88, 0.43], [0, 0.2, -3.31]]}], "infrared_active_frequencies_cm-1": [60, 64, 65, 78, 81, 82, 87, 99, 99, 111, 113, 123, 126, 131, 132, 141, 145, 148, 148, 161, 162, 166], "permittivity_that_each_adds": [0.15, 0.02, 0.16, 0.0, 0.02, 0.0, 0.49, 0.06, 0.04, 0.28, 0.54, 0.05, 0.4, 0.97, 0.35, 0.57, 0.0, 1.51, 0.4, 0.0, 0.17, 0.01], "other_optical_frequencies_cm-1": [60, 93, 119, 121, 160], "highest_polar_longitudinal_frequency_cm-1": 183}, "ground_state": {"method": "r²SCAN+rVV10", "program": "dft", "energy_above_hull_meV_per_atom": 23, "magnetic_order": "none"}, "notes_on_the_results": {"notes": ["The least direct gap is only 0.82 eV in r²SCAN+rVV10, whose gaps are usually too narrow, so the electronic permittivity and the figures that grow with it may be too large. In our tests r²SCAN's ε∞ was 7% above measurement in GaAs, but 29% in Cu₂O, whose band edge has d states.", "Of the 6.18 that the ions add to the mean permittivity, 1.51 comes from the vibration at 148 cm⁻¹ (kinetic energy 49% Sb and 42% Sr), 0.97 from that at 131 cm⁻¹ (70% Sr and 30% Sb) and 0.57 from that at 141 cm⁻¹ (57% Sr and 41% Sb). The lowest vibration that adds 0.1 or more is at 60 cm⁻¹ (41% Zn, 40% Sb and 18% Sr), and adds 0.15. The polar vibrations' mean frequency, weighted by what each adds and taken over inverse squares, is 117 cm⁻¹.", "The lowest optical vibration's kinetic energy is 51% Sb, 33% Sr and 16% Zn, and the highest one's 83% Sr and 11% Sb.", "The remaining notes are on the crystal's structure and ground state.", "The crystal lies 23 meV per atom above another structure of this formula, one built by analogy with a form of Ba₂ZnSb₂, in space group Ibam."]}, "run_times": {"this_property": ["r²SCAN+rVV10 finite-difference Γ-point phonons with their ground state (10 atoms, 80 k-points): 2.7 min on 16 vCPUs (Intel Xeon).", "r²SCAN DFPT permittivity and Born charges with their ground state (10 atoms, 80 k-points, 640-point k-mesh for the density and further k-points of its own for the field's response): 3.0 min on 16 vCPUs (Intel Xeon).", "Together these used 91 vCPU-minutes."]}}